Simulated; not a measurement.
{"formula": "K2Cu2ThSe4", "space_group": "C2/m", "property": "spin–orbit splittings at the band edges", "method": {"name": "r²SCAN with spin–orbit coupling", "program": "dft", "known_error": "In our tests on 11 semiconductors with no atom heavier than tellurium, r²SCAN's split-off energies were typically 5% under the measured ones (in Carrier and Wei, arXiv:cond-mat/0403409), while its gaps are usually too narrow, and its spin splittings have had only one test against measurement (Sakano et al., arXiv:1205.3005)."}, "notes": ["The bands, and so the gap, were made self-consistent with spin–orbit coupling, with no atom moved.", "The crystal has an inversion, which with time reversal keeps every level twofold, so no band's spins are split.", "The remaining notes are on the crystal's structure and ground state.", "r²SCAN+rVV10 puts Cu's and Ag's filled d levels too high, so such a compound's gap is typically 0.6 to 1.1 eV too narrow, and can close."], "values": {"r²SCAN_gap_without_the_coupling_eV": 1.03, "r²SCAN_gap_with_the_coupling_eV": 1.02, "valence_top_at": "Γ", "conduction_bottom_at": "Γ", "valence_spin_splitting_meV": 0, "valence_spin_splitting_coefficient_α_eV_Å": 0, "conduction_spin_splitting_meV": 0, "conduction_spin_splitting_coefficient_α_eV_Å": 0}, "structure": {"cell": {"a": 14.96, "b": 4.127, "c": 7.835, "beta": 109.89}, "sites": [["K", "4i", 0.1371, 0, 0.564], ["Cu", "4i", 0.3181, 0, 0.0091], ["Th", "2a", 0, 0, 0], ["Se", "4i", 0.2041, 0, 0.1825], ["Se", "4i", 0.4775, 0, 0.2447]], "relaxed_in": "r²SCAN+rVV10", "starting_structure": "a calculated one, made by putting other elements into a structure from the Materials Project or the Crystallography Open Database and relaxing it with the learned potential PET-OMat"}, "ground_state": {"method": "r²SCAN+rVV10", "program": "dft", "energy_above_hull_meV_per_atom": 1, "magnetic_order": "none"}, "notes_on_the_results": {"notes": ["Without the coupling, neither edge is a threefold level that lies clear of the other bands, so no split-off energy is given."]}, "run_times": {"this_property": ["r²SCAN single point, 2 runs (9 atoms): 18 s (48 k-points) and 43 s (200 k-points) on 4 vCPUs (Intel Xeon).", "r²SCAN single point with band energies, 2 runs (9 atoms, 48 k-points): 11 s (bands at 5 k-points) and 48 s (bands at 88 k-points) on 4 vCPUs (Intel Xeon).", "r²SCAN+SOC single point with band energies (9 atoms, 48 k-points, with a search for the band edges over many further k-points): 9 s on 16 vCPUs (AMD EPYC).", "Together these used 10 vCPU-minutes."]}}